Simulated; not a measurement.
{"formula": "ScTaGe", "space_group": "P4/nmm", "property": "surface energy and work function", "of": {"face": "(0 0 1)", "termination": "Sc, with Ge at 0.65 Å beneath it as cut"}, "method": {"name": "r²SCAN on a slab", "program": "dft", "known_error": "In our r²SCAN tests on four faces of Fe and Ni, work functions were 0.25 to 1.0 eV too low, and Fe's mean surface energy matched measurement; other magnets' are untested."}, "notes": ["The slab was started in the crystal's magnetic order, and no other was tried at the face.", "The surface stress is rough: in our test on one face of a metal, it went from 0.8 to 1.9 N/m with the mesh and the thickness.", "The cut breaks 26.1 Sc–Sc (3.54 Å) and 13.1 Sc–Ge (2.86 Å) bonds per nm², for the two new faces together.", "The slab is bare and stoichiometric. A learned potential (PET-OMat) chose its cut and starting positions, from which r²SCAN relaxed it. A reconstruction may have been missed, and no other thickness was tried.", "The values leave out spin–orbit coupling.", "The remaining notes are on the crystal's structure and ground state.", "r²SCAN can give a metal moments that are too large, or that the real one lacks, and can choose the wrong order."], "structure": {"origin_choice": 2, "cell": {"a": 3.913, "c": 7.422}, "sites": [["Sc", "2c", 0.25, 0.25, 0.3514], ["Ta", "2a", 0.75, 0.25, 0], ["Ge", "2c", 0.25, 0.25, 0.7367]], "relaxed_in": "r²SCAN", "starting_structure": "a calculated one from the Open Quantum Materials Database", "slab": {"atoms": 12, "thickness_A": 14.8, "surface_cell": {"a": 3.91, "b": 3.91, "gamma": 90.0}}}, "values": {"surface_energy_J_per_m2": 1.12, "work_function_eV": 2.6, "tensile_surface_stress_averaged_over_directions_N_per_m": 0.2, "outer_atoms_move_out_from_slab_middle_A": {"Sc": -0.15}}, "ground_state": {"method": "r²SCAN", "program": "dft", "energy_above_hull_meV_per_atom": 0, "magnetic_order": "ferromagnetic"}, "run_times": {"this_property": ["The learned potential PET-OMat, first guess at the structure, which DFT may not use (6 atoms): 9 s on 4 vCPUs (Intel Xeon).", "The learned potential PET-OMat, screening and relaxations of candidate slabs, 3 runs (at most 96 atoms): from 24 s (1 face) to 54 s (12 faces) on 16 vCPUs, summing to 2.1 min.", "r²SCAN relaxation in a fixed cell (12 atoms, 100 k-points, spin-polarised, cell with vacuum, 4 steps): 61 s on 4 vCPUs (Intel Xeon Platinum 8488C).", "r²SCAN relaxation in a fixed cell, 2 runs (18 atoms, 50 k-points, spin-polarised, cell with vacuum): 59 s (5 steps) and 76 s (6 steps) on 16 vCPUs (Intel Xeon).", "r²SCAN single point, 2 runs (spin-polarised): 44 s (6 atoms, 1,764 k-points) and 49 s (12 atoms, 196 k-points, cell with vacuum) on 4 vCPUs (Intel Xeon Platinum 8375C).", "r²SCAN single point, 4 runs (spin-polarised): from 31 s (6 atoms, 1,904 k-points) to 2.4 min (18 atoms, 98 k-points, cell with vacuum) on 16 vCPUs (Intel Xeon), summing to 4.6 min.", "Together these used 2.5 vCPU-hours.", "These runs were for 3 cuts of its faces together."]}}